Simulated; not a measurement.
{"material": "amorphous Al₀.₈Sm₀.₂O₁.₅ on GaN", "family": "amorphous insulators on GaN and silicon carbide", "design": {"channel": "GaN", "host": "Al", "guest": "Sm", "share": 0.2, "nitrogen": 0}, "what": "one periodic stack of amorphous Al₀.₈Sm₀.₂O₁.₅ and GaN(0001), with two interfaces", "formula": "Al40Ga120Sm10H18N120O84", "method": "Quenched from the melt with the learned potential PET-MAD, and partly relaxed in r²SCAN (our DFT code) with the channel's inner planes held. The barriers use this stack's line-up, HSE06 edges for the channel, and dielectric-dependent PBE0 edges for the vibrating glass. The channel is two mirrored halves, whose backs are capped with hydrogen and face each other across a gap.", "check_against_measurements": {"summary": "Barriers for holes were compared with 18 photoemission values from three groups, mostly of simple oxides on GaN. A change of insulator within one group's values was 0.63 eV off, against 1.03 eV for predicting no change, but among the metal oxides alone it was hardly better than predicting no change. Barriers for electrons failed the same check (1.6 eV off, no better than no change), and oxynitrides, the interface's own dipole and the other properties are unchecked.", "properties": {"barrier for holes": {"bar": "missed, with an error in a change of 0.63 eV, where 0.5 was allowed and predicting no change gives 1.03", "least_change_taken_as_resolved": "0.65 eV"}}, "failed": {"barrier for electrons": "an error in a change of 1.63 eV, against a bar of 0.50 and 1.60 for predicting no change"}}, "known_limit": "Against 12 measured cases on GaN and SiC, ten of this method's conduction edges were within about 0.8 eV, as often high as low. MgO's was about 3 eV too low, and that of an oxide of Al and Ti 1.5 eV too high. So a change in the barrier for electrons between insulators was no better than predicting none. Where our DFT code holds a lanthanide's 4f shell in the core, it uses pslibrary's PAW files with an added f projector. That projector was set by agreement with VASP, so a repeat in VASP isn't wholly independent.", "caveats": ["The learned potential treated Sm as Y. DFT has Sm with its 4f shell in the core, so the edges leave out any 4f levels.", "By our own rule, a cell is partly crystallised if its cations' strongest Bragg peak is over half a perfect crystal's. Glassy ones have 0.15 to 0.4 of it, and some lie between.", "The hybrid's gaps of these glasses can miss those of real films by about 2 eV either way. Silica's is 9.9 eV against a measured 8.9 (Afanas'ev and Stesmans, 2000), and MgO's barriers on GaN are 2.3 eV for holes and 0.1 for electrons, against a measured 1.2 and 2.8 (Supardan and colleagues, 2019)."], "against_photoemission": "This very pair wasn't compared. In the check's Al₂O₃ on GaN, the insulator's conduction edge over the channel's valence edge is 0.13 eV above the median of 3 series of measurements (whose values span 0.8 eV), and the barrier for holes is within 0.1 eV of the median of 2 series of measurements (whose values span 0.8 eV). This design may miss by another amount.", "quench_ps": 13.8, "partly_crystallised": false, "strongest_bragg_peak_of_the_cations": 0.374, "barriers_ev": {"electrons": 2.06, "holes": 1.553}, "r2scan_gap_at_one_k_point_ev": 2.387, "largest_force_left_ev_angstrom": 0.143, "structure_from_learned_potential": {"lattice_angstrom": [[9.567, 5.524, 0.0], [-9.567, 5.524, 0.0], [0.0, 0.0, 45.81]], "sites_fractional": [["Ga", 0.001, 0.4974, 0.6122], ["Ga", 0.1672, 0.8253, 0.6134], ["Ga", 0.9956, 0.0018, 0.6129], ["Ga", 0.1689, 0.3327, 0.6136], ["Ga", 0.3371, 0.6621, 0.6137], ["Ga", 0.3284, 0.159, 0.6115], ["Ga", 0.5028, 0.4959, 0.6106], ["Ga", 0.6683, 0.8368, 0.6142], ["Ga", 0.5013, 0.0009, 0.6132], ["Ga", 0.666, 0.3315, 0.6103], ["Ga", 0.8361, 0.667, 0.6119], ["Ga", 0.8331, 0.1679, 0.6109], ["N", 0.1687, 0.6609, 0.5989], ["N", 0.3323, 0.9934, 0.5984], ["N", 0.1648, 0.166, 0.5987], ["N", 0.3347, 0.4964, 0.5981], ["N", 0.4996, 0.8328, 0.5998], ["N", 0.4972, 0.3261, 0.5976], ["N", 0.6689, 0.6691, 0.5994], ["N", 0.8304, 1.0, 0.5976], ["N", 0.6655, 0.1647, 0.5979], ["N", 0.8349, 0.4988, 0.598], ["N", 0.004, 0.8363, 0.5998], ["N", 0.0027, 0.3325, 0.5988], ["Ga", 0.1674, 0.6661, 0.5561], ["Ga", 0.3334, 0.9988, 0.5559], ["Ga", 0.1663, 0.1669, 0.556], ["Ga", 0.3329, 0.4994, 0.5558], ["Ga", 0.5, 0.8333, 0.5566], ["Ga", 0.4993, 0.332, 0.5552], ["Ga", 0.6672, 0.6678, 0.5561], ["Ga", 0.8327, 0.9995, 0.5556], ["Ga", 0.666, 0.1657, 0.5554], ["Ga", 0.8339, 0.5001, 0.5555], ["Ga", 0.0014, 0.8345, 0.5564], ["Ga", 0.0009, 0.3334, 0.5559], ["N", 0.0, 0.5, 0.5418], ["N", 0.1667, 0.8333, 0.5418], ["N", 0.0, 0.0, 0.5418], ["N", 0.1667, 0.3333, 0.5418], ["N", 0.3333, 0.6667, 0.5418], ["N", 0.3333, 0.1667, 0.5418], ["N", 0.5, 0.5, 0.5418], ["N", 0.6667, 0.8333, 0.5418], ["N", 0.5, 0.0, 0.5418], ["N", 0.6667, 0.3333, 0.5418], ["N", 0.8333, 0.6667, 0.5418], ["N", 0.8333, 0.1667, 0.5418], ["Ga", 0.0, 0.5, 0.4991], ["Ga", 0.1667, 0.8333, 0.4991], ["Ga", 0.0, 0.0, 0.4991], ["Ga", 0.1667, 0.3333, 0.4991], ["Ga", 0.3333, 0.6667, 0.4991], ["Ga", 0.3333, 0.1667, 0.4991], ["Ga", 0.5, 0.5, 0.4991], ["Ga", 0.6667, 0.8333, 0.4991], ["Ga", 0.5, 0.0, 0.4991], ["Ga", 0.6667, 0.3333, 0.4991], ["Ga", 0.8333, 0.6667, 0.4991], ["Ga", 0.8333, 0.1667, 0.4991], ["N", 0.1667, 0.6667, 0.4851], ["N", 0.3333, 1.0, 0.4851], ["N", 0.1667, 0.1667, 0.4851], ["N", 0.3333, 0.5, 0.4851], ["N", 0.5, 0.8333, 0.4851], ["N", 0.5, 0.3333, 0.4851], ["N", 0.6667, 0.6667, 0.4851], ["N", 0.8333, 1.0, 0.4851], ["N", 0.6667, 0.1667, 0.4851], ["N", 0.8333, 0.5, 0.4851], ["N", 0.0, 0.8333, 0.4851], ["N", 1.0, 0.3333, 0.4851], ["Ga", 0.1667, 0.6667, 0.4424], ["Ga", 0.3333, 1.0, 0.4424], ["Ga", 0.1667, 0.1667, 0.4424], ["Ga", 0.3333, 0.5, 0.4424], ["Ga", 0.5, 0.8333, 0.4424], ["Ga", 0.5, 0.3333, 0.4424], ["Ga", 0.6667, 0.6667, 0.4424], ["Ga", 0.8333, 1.0, 0.4424], ["Ga", 0.6667, 0.1667, 0.4424], ["Ga", 0.8333, 0.5, 0.4424], ["Ga", 0.0, 0.8333, 0.4424], ["Ga", 1.0, 0.3333, 0.4424], ["N", 0.0, 0.5, 0.4284], ["N", 0.1667, 0.8333, 0.4284], ["N", 0.0, 0.0, 0.4284], ["N", 0.1667, 0.3333, 0.4284], ["N", 0.3333, 0.6667, 0.4284], ["N", 0.3333, 0.1667, 0.4284], ["N", 0.5, 0.5, 0.4284], ["N", 0.6667, 0.8333, 0.4284], ["N", 0.5, 0.0, 0.4284], ["N", 0.6667, 0.3333, 0.4284], ["N", 0.8333, 0.6667, 0.4284], ["N", 0.8333, 0.1667, 0.4284], ["Ga", 0.0, 0.5, 0.3857], ["Ga", 0.1667, 0.8333, 0.3857], ["Ga", 0.0, 0.0, 0.3857], ["Ga", 0.1667, 0.3333, 0.3857], ["Ga", 0.3333, 0.6667, 0.3857], ["Ga", 0.3333, 0.1667, 0.3857], ["Ga", 0.5, 0.5, 0.3857], ["Ga", 0.6667, 0.8333, 0.3857], ["Ga", 0.5, 0.0, 0.3857], ["Ga", 0.6667, 0.3333, 0.3857], ["Ga", 0.8333, 0.6667, 0.3857], ["Ga", 0.8333, 0.1667, 0.3857], ["N", 0.1667, 0.6667, 0.3717], ["N", 0.3333, 1.0, 0.3717], ["N", 0.1667, 0.1667, 0.3717], ["N", 0.3333, 0.5, 0.3717], ["N", 0.5, 0.8333, 0.3717], ["N", 0.5, 0.3333, 0.3717], ["N", 0.6667, 0.6667, 0.3717], ["N", 0.8333, 1.0, 0.3717], ["N", 0.6667, 0.1667, 0.3717], ["N", 0.8333, 0.5, 0.3717], ["N", 0.0, 0.8333, 0.3717], ["N", 1.0, 0.3333, 0.3717], ["H", 0.3333, 1.0, 0.3495], ["H", 0.1667, 0.1667, 0.3495], ["H", 0.3333, 0.5, 0.3495], ["H", 0.5, 0.8333, 0.3495], ["H", 0.6667, 0.6667, 0.3495], ["H", 0.6667, 0.1667, 0.3495], ["H", 0.8333, 0.5, 0.3495], ["H", 0.0, 0.8333, 0.3495], ["H", 1.0, 0.3333, 0.3495], ["Ga", 0.0055, 0.5058, 0.0011], ["Ga", 0.1644, 0.8414, 0.0006], ["Ga", 0.9959, 0.0035, 0.9999], ["Ga", 0.1743, 0.3396, 0.998], ["Ga", 0.3368, 0.6723, 0.0024], ["Ga", 0.3319, 0.1718, 0.0009], ["Ga", 0.5088, 0.5084, 0.9971], ["Ga", 0.6645, 0.8429, 0.0003], ["Ga", 0.4909, 0.0063, 0.0004], ["Ga", 0.673, 0.3403, 0.9988], ["Ga", 0.8388, 0.6719, 0.0009], ["Ga", 0.8353, 0.1757, 0.0002], ["N", 0.1691, 0.6746, 0.0139], ["N", 0.3291, 0.0057, 0.0157], ["N", 0.1628, 0.1702, 0.0134], ["N", 0.3415, 0.5061, 0.0137], ["N", 0.4991, 0.8413, 0.0146], ["N", 0.5046, 0.3398, 0.0128], ["N", 0.6706, 0.6768, 0.0127], ["N", 0.8317, 0.0075, 0.0138], ["N", 0.6647, 0.1688, 0.0132], ["N", 0.8387, 0.5057, 0.0147], ["N", 0.9982, 0.8401, 0.0151], ["N", 0.0049, 0.3374, 0.0139], ["Ga", 0.1667, 0.6679, 0.0568], ["Ga", 0.3328, 0.0006, 0.0573], ["Ga", 0.1659, 0.1671, 0.0563], ["Ga", 0.3348, 0.5, 0.0563], ["Ga", 0.5002, 0.8347, 0.057], ["Ga", 0.5011, 0.3346, 0.0559], ["Ga", 0.6667, 0.6676, 0.056], ["Ga", 0.8334, 0.001, 0.0566], ["Ga", 0.6664, 0.1669, 0.0562], ["Ga", 0.8339, 0.5004, 0.0569], ["Ga", 0.9998, 0.8343, 0.0571], ["Ga", 0.0012, 0.3335, 0.0565], ["N", 0.0, 0.5, 0.0707], ["N", 0.1667, 0.8333, 0.0707], ["N", 0.0, 0.0, 0.0707], ["N", 0.1667, 0.3333, 0.0707], ["N", 0.3333, 0.6667, 0.0707], ["N", 0.3333, 0.1667, 0.0707], ["N", 0.5, 0.5, 0.0707], ["N", 0.6667, 0.8333, 0.0707], ["N", 0.5, 0.0, 0.0707], ["N", 0.6667, 0.3333, 0.0707], ["N", 0.8333, 0.6667, 0.0707], ["N", 0.8333, 0.1667, 0.0707], ["Ga", 0.0, 0.5, 0.1134], ["Ga", 0.1667, 0.8333, 0.1134], ["Ga", 0.0, 0.0, 0.1134], ["Ga", 0.1667, 0.3333, 0.1134], ["Ga", 0.3333, 0.6667, 0.1134], ["Ga", 0.3333, 0.1667, 0.1134], ["Ga", 0.5, 0.5, 0.1134], ["Ga", 0.6667, 0.8333, 0.1134], ["Ga", 0.5, 0.0, 0.1134], ["Ga", 0.6667, 0.3333, 0.1134], ["Ga", 0.8333, 0.6667, 0.1134], ["Ga", 0.8333, 0.1667, 0.1134], ["N", 0.1667, 0.6667, 0.1274], ["N", 0.3333, 1.0, 0.1274], ["N", 0.1667, 0.1667, 0.1274], ["N", 0.3333, 0.5, 0.1274], ["N", 0.5, 0.8333, 0.1274], ["N", 0.5, 0.3333, 0.1274], ["N", 0.6667, 0.6667, 0.1274], ["N", 0.8333, 1.0, 0.1274], ["N", 0.6667, 0.1667, 0.1274], ["N", 0.8333, 0.5, 0.1274], ["N", 0.0, 0.8333, 0.1274], ["N", 1.0, 0.3333, 0.1274], ["Ga", 0.1667, 0.6667, 0.1701], ["Ga", 0.3333, 1.0, 0.1701], ["Ga", 0.1667, 0.1667, 0.1701], ["Ga", 0.3333, 0.5, 0.1701], ["Ga", 0.5, 0.8333, 0.1701], ["Ga", 0.5, 0.3333, 0.1701], ["Ga", 0.6667, 0.6667, 0.1701], ["Ga", 0.8333, 1.0, 0.1701], ["Ga", 0.6667, 0.1667, 0.1701], ["Ga", 0.8333, 0.5, 0.1701], ["Ga", 0.0, 0.8333, 0.1701], ["Ga", 1.0, 0.3333, 0.1701], ["N", 0.0, 0.5, 0.1841], ["N", 0.1667, 0.8333, 0.1841], ["N", 0.0, 0.0, 0.1841], ["N", 0.1667, 0.3333, 0.1841], ["N", 0.3333, 0.6667, 0.1841], ["N", 0.3333, 0.1667, 0.1841], ["N", 0.5, 0.5, 0.1841], ["N", 0.6667, 0.8333, 0.1841], ["N", 0.5, 0.0, 0.1841], ["N", 0.6667, 0.3333, 0.1841], ["N", 0.8333, 0.6667, 0.1841], ["N", 0.8333, 0.1667, 0.1841], ["Ga", 0.0, 0.5, 0.2268], ["Ga", 0.1667, 0.8333, 0.2268], ["Ga", 0.0, 0.0, 0.2268], ["Ga", 0.1667, 0.3333, 0.2268], ["Ga", 0.3333, 0.6667, 0.2268], ["Ga", 0.3333, 0.1667, 0.2268], ["Ga", 0.5, 0.5, 0.2268], ["Ga", 0.6667, 0.8333, 0.2268], ["Ga", 0.5, 0.0, 0.2268], ["Ga", 0.6667, 0.3333, 0.2268], ["Ga", 0.8333, 0.6667, 0.2268], ["Ga", 0.8333, 0.1667, 0.2268], ["N", 0.1667, 0.6667, 0.2408], ["N", 0.3333, 1.0, 0.2408], ["N", 0.1667, 0.1667, 0.2408], ["N", 0.3333, 0.5, 0.2408], ["N", 0.5, 0.8333, 0.2408], ["N", 0.5, 0.3333, 0.2408], ["N", 0.6667, 0.6667, 0.2408], ["N", 0.8333, 1.0, 0.2408], ["N", 0.6667, 0.1667, 0.2408], ["N", 0.8333, 0.5, 0.2408], ["N", 0.0, 0.8333, 0.2408], ["N", 1.0, 0.3333, 0.2408], ["H", 0.3333, 1.0, 0.263], ["H", 0.1667, 0.1667, 0.263], ["H", 0.3333, 0.5, 0.263], ["H", 0.5, 0.8333, 0.263], ["H", 0.6667, 0.6667, 0.263], ["H", 0.6667, 0.1667, 0.263], ["H", 0.8333, 0.5, 0.263], ["H", 0.0, 0.8333, 0.263], ["H", 1.0, 0.3333, 0.263], ["O", 0.9375, 0.9728, 0.9596], ["Al", 0.3045, 0.7654, 0.7391], ["O", 0.6896, 0.1928, 0.8982], ["O", 0.5546, 0.2319, 0.6992], ["O", 0.1694, 0.6127, 0.7556], ["O", 0.3169, 0.1636, 0.9615], ["Al", 0.8215, 0.7765, 0.7408], ["Al", 0.4727, 0.8524, 0.9471], ["Al", 0.9497, 0.2329, 0.7896], ["O", 0.0337, 0.4844, 0.9609], ["Al", 0.1204, 0.45, 0.7391], ["Al", 0.9365, 0.4706, 0.8328], ["Sm", 0.7356, 0.4189, 0.7327], ["O", 0.6709, 0.3362, 0.6512], ["O", 0.6583, 0.4572, 0.9107], ["Al", 0.133, 0.6413, 0.6812], ["Al", 0.221, 0.7279, 0.8512], ["Al", 0.0464, 0.4481, 0.8893], ["O", 0.2529, 0.8887, 0.75], ["Al", 0.4095, 0.4421, 0.725], ["Al", 0.7399, 0.9711, 0.8241], ["Al", 0.6581, 0.1785, 0.6763], ["Al", 0.9945, 0.9667, 0.7896], ["O", 0.9973, 0.4908, 0.6539], ["O", 0.7409, 0.8643, 0.7564], ["Sm", 0.1511, 0.144, 0.6824], ["Al", 0.7146, 0.5901, 0.9371], ["O", 0.3609, 0.6374, 0.653], ["O", 0.1389, 0.8682, 0.962], ["O", 0.2553, 0.0842, 0.854], ["O", 0.0724, 0.559, 0.858], ["O", 0.0016, 0.8819, 0.7509], ["O", 0.7736, 0.0898, 0.7902], ["O", 0.7256, 0.8342, 0.8561], ["Sm", 0.083, 0.7542, 0.7816], ["O", 0.0632, 0.9147, 0.6915], ["O", 0.7261, 0.3595, 0.9609], ["Al", 0.4861, 0.4124, 0.7872], ["O", 0.2971, 0.1145, 0.6508], ["Al", 0.975, 0.8459, 0.9413], ["O", 0.4549, 0.8483, 0.9095], ["O", 0.952, 0.1645, 0.6973], ["O", 0.2217, 0.8085, 0.8187], ["O", 0.6439, 0.1994, 0.7562], ["Al", 0.8134, 0.0175, 0.9447], ["Al", 0.9128, 0.7554, 0.6839], ["O", 0.7173, 0.615, 0.8341], ["Sm", 0.4774, 0.0498, 0.8782], ["Al", 0.3843, 0.6804, 0.8941], ["O", 0.7923, 0.7792, 0.7039], ["Sm", 0.7761, 0.0965, 0.7392], ["O", 0.9278, 0.326, 0.8167], ["Al", 0.9733, 0.3281, 0.6792], ["O", 0.6746, 0.034, 0.6965], ["O", 0.3221, 0.3385, 0.8887], ["Sm", 0.4288, 0.1461, 0.7395], ["O", 0.6451, 0.8904, 0.9601], ["O", 0.1071, 0.4705, 0.7007], ["O", 0.2925, 0.7487, 0.7009], ["O", 0.2461, 0.3876, 0.7446], ["O", 0.9238, 0.5615, 0.8035], ["Al", 0.3635, 0.2705, 0.8598], ["Al", 0.2015, 0.5186, 0.9473], ["O", 0.4764, 0.8041, 0.7465], ["O", 0.9023, 0.4378, 0.91], ["O", 0.8983, 0.7815, 0.8008], ["O", 0.5349, 0.6657, 0.8922], ["O", 0.6976, 0.497, 0.6933], ["Al", 0.7283, 0.3675, 0.8916], ["O", 0.779, 0.4125, 0.8528], ["O", 0.9748, 0.6343, 0.6965], ["O", 0.5341, 0.2853, 0.8656], ["Al", 0.7083, 0.8121, 0.8946], ["Sm", 0.5094, 0.7949, 0.6886], ["O", 0.4286, 0.9719, 0.9614], ["Sm", 0.4195, 0.3275, 0.9268], ["O", 0.588, 0.8288, 0.8087], ["Al", 0.8629, 0.8125, 0.8386], ["O", 0.8594, 0.6536, 0.6511], ["Al", 0.2786, 0.9962, 0.822], ["O", 0.8215, 0.3341, 0.6945], ["Al", 0.8349, 0.4922, 0.6714], ["Al", 0.2049, 0.2228, 0.7614], ["O", 0.4994, 0.0277, 0.6547], ["Al", 0.8233, 0.034, 0.6701], ["Al", 0.143, 0.9365, 0.879], ["O", 0.4916, 0.4642, 0.6501], ["O", 0.0424, 0.1468, 0.7784], ["Al", 0.5721, 0.7661, 0.7727], ["O", 0.5546, 0.5195, 0.9576], ["O", 0.2061, 0.1236, 0.732], ["O", 0.7806, 0.9949, 0.9063], ["O", 0.6419, 0.4059, 0.8003], ["O", 0.8251, 0.1859, 0.652], ["O", 0.2122, 0.5493, 0.9088], ["O", 0.9743, 0.2745, 0.8808], ["Al", 0.6271, 0.429, 0.8408], ["O", 0.2537, 0.8619, 0.8756], ["O", 0.3442, 0.6805, 0.9607], ["Al", 0.2804, 0.0102, 0.9415], ["O", 0.9902, 0.8292, 0.8614], ["O", 0.219, 0.3791, 0.959], ["O", 0.1579, 0.9832, 0.7966], ["O", 0.5189, 0.3985, 0.7454], ["O", 0.4501, 0.4095, 0.8316], ["O", 0.8001, 0.7604, 0.9183], ["Al", 0.5412, 0.3657, 0.6762], ["Al", 0.3555, 0.4814, 0.6688], ["O", 0.3715, 0.3346, 0.6932], ["O", 0.4603, 0.0719, 0.823], ["Sm", 0.666, 0.1994, 0.8075], ["O", 0.9621, 0.313, 0.7547], ["O", 0.6798, 0.8765, 0.6538], ["O", 0.8499, 0.1864, 0.9574], ["O", 0.1797, 0.3442, 0.6552], ["O", 0.9057, 0.9843, 0.8211], ["O", 0.9674, 0.0286, 0.6515], ["O", 0.8637, 0.6765, 0.9608], ["O", 0.4368, 0.5812, 0.7028], ["O", 0.114, 0.9505, 0.916], ["O", 0.7064, 0.0753, 0.8488], ["Sm", 0.5193, 0.6467, 0.8383], ["Al", 0.8662, 0.3562, 0.9452], ["O", 0.3438, 0.2458, 0.7825], ["Al", 0.8037, 0.1402, 0.8823], ["O", 0.7925, 0.6146, 0.7574], ["Al", 0.7855, 0.5967, 0.7969], ["Al", 0.151, 0.941, 0.7253], ["O", 0.3149, 0.0077, 0.7036], ["O", 0.2008, 0.8068, 0.6532], ["Al", 0.3231, 0.9807, 0.667], ["O", 0.391, 0.1109, 0.9123], ["O", 0.5192, 0.5893, 0.7848], ["O", 0.3539, 0.6864, 0.8564]]}, "structure_after_r2scan": {"lattice_angstrom": [[9.567, 5.524, 0.0], [-9.567, 5.524, 0.0], [0.0, 0.0, 45.81]], "sites_fractional": [["Ga", 0.0014, 0.4962, 0.612], ["Ga", 0.167, 0.8234, 0.6132], ["Ga", 0.9953, 0.9995, 0.6123], ["Ga", 0.1683, 0.3308, 0.6136], ["Ga", 0.3377, 0.6597, 0.6134], ["Ga", 0.3292, 0.157, 0.6108], ["Ga", 0.5018, 0.4932, 0.6109], ["Ga", 0.669, 0.8351, 0.6134], ["Ga", 0.5009, 0.9983, 0.6128], ["Ga", 0.6657, 0.3292, 0.61], ["Ga", 0.8356, 0.6644, 0.6122], ["Ga", 0.8332, 0.1659, 0.6102], ["N", 0.1692, 0.6592, 0.5988], ["N", 0.3321, 0.9908, 0.5979], ["N", 0.1652, 0.1646, 0.5986], ["N", 0.3344, 0.4937, 0.5979], ["N", 0.4998, 0.8309, 0.5994], ["N", 0.4979, 0.3249, 0.5973], ["N", 0.6683, 0.6661, 0.5994], ["N", 0.8307, 0.9987, 0.5969], ["N", 0.6652, 0.1626, 0.5976], ["N", 0.8351, 0.497, 0.5979], ["N", 0.0032, 0.8334, 0.5997], ["N", 0.0029, 0.3315, 0.5986], ["Ga", 0.1675, 0.6659, 0.5561], ["Ga", 0.3333, 0.9984, 0.5557], ["Ga", 0.1663, 0.167, 0.556], ["Ga", 0.3329, 0.499, 0.5558], ["Ga", 0.4999, 0.8331, 0.5565], ["Ga", 0.4994, 0.3321, 0.5552], ["Ga", 0.6671, 0.6673, 0.5562], ["Ga", 0.8328, 0.9995, 0.5552], ["Ga", 0.6659, 0.1655, 0.5553], ["Ga", 0.834, 0.5, 0.5555], ["Ga", 0.0011, 0.834, 0.5564], ["Ga", 0.0012, 0.3335, 0.5558], ["N", 0.0, 0.5, 0.5418], ["N", 0.1667, 0.8333, 0.5418], ["N", 0.0, 0.0, 0.5418], ["N", 0.1667, 0.3333, 0.5418], ["N", 0.3333, 0.6667, 0.5418], ["N", 0.3333, 0.1667, 0.5418], ["N", 0.5, 0.5, 0.5418], ["N", 0.6667, 0.8333, 0.5418], ["N", 0.5, 0.0, 0.5418], ["N", 0.6667, 0.3333, 0.5418], ["N", 0.8333, 0.6667, 0.5418], ["N", 0.8333, 0.1667, 0.5418], ["Ga", 0.0, 0.5, 0.4991], ["Ga", 0.1667, 0.8333, 0.4991], ["Ga", 0.0, 0.0, 0.4991], ["Ga", 0.1667, 0.3333, 0.4991], ["Ga", 0.3333, 0.6667, 0.4991], ["Ga", 0.3333, 0.1667, 0.4991], ["Ga", 0.5, 0.5, 0.4991], ["Ga", 0.6667, 0.8333, 0.4991], ["Ga", 0.5, 0.0, 0.4991], ["Ga", 0.6667, 0.3333, 0.4991], ["Ga", 0.8333, 0.6667, 0.4991], ["Ga", 0.8333, 0.1667, 0.4991], ["N", 0.1667, 0.6667, 0.4851], ["N", 0.3333, 1.0, 0.4851], ["N", 0.1667, 0.1667, 0.4851], ["N", 0.3333, 0.5, 0.4851], ["N", 0.5, 0.8333, 0.4851], ["N", 0.5, 0.3333, 0.4851], ["N", 0.6667, 0.6667, 0.4851], ["N", 0.8333, 1.0, 0.4851], ["N", 0.6667, 0.1667, 0.4851], ["N", 0.8333, 0.5, 0.4851], ["N", 0.0, 0.8333, 0.4851], ["N", 1.0, 0.3333, 0.4851], ["Ga", 0.1667, 0.6667, 0.4424], ["Ga", 0.3333, 1.0, 0.4424], ["Ga", 0.1667, 0.1667, 0.4424], ["Ga", 0.3333, 0.5, 0.4424], ["Ga", 0.5, 0.8333, 0.4424], ["Ga", 0.5, 0.3333, 0.4424], ["Ga", 0.6667, 0.6667, 0.4424], ["Ga", 0.8333, 1.0, 0.4424], ["Ga", 0.6667, 0.1667, 0.4424], ["Ga", 0.8333, 0.5, 0.4424], ["Ga", 0.0, 0.8333, 0.4424], ["Ga", 1.0, 0.3333, 0.4424], ["N", 0.0, 0.5, 0.4284], ["N", 0.1667, 0.8333, 0.4284], ["N", 0.0, 0.0, 0.4284], ["N", 0.1667, 0.3333, 0.4284], ["N", 0.3333, 0.6667, 0.4284], ["N", 0.3333, 0.1667, 0.4284], ["N", 0.5, 0.5, 0.4284], ["N", 0.6667, 0.8333, 0.4284], ["N", 0.5, 0.0, 0.4284], ["N", 0.6667, 0.3333, 0.4284], ["N", 0.8333, 0.6667, 0.4284], ["N", 0.8333, 0.1667, 0.4284], ["Ga", 0.0, 0.5, 0.3857], ["Ga", 0.1667, 0.8333, 0.3857], ["Ga", 0.0, 0.0, 0.3857], ["Ga", 0.1667, 0.3333, 0.3857], ["Ga", 0.3333, 0.6667, 0.3857], ["Ga", 0.3333, 0.1667, 0.3857], ["Ga", 0.5, 0.5, 0.3857], ["Ga", 0.6667, 0.8333, 0.3857], ["Ga", 0.5, 0.0, 0.3857], ["Ga", 0.6667, 0.3333, 0.3857], ["Ga", 0.8333, 0.6667, 0.3857], ["Ga", 0.8333, 0.1667, 0.3857], ["N", 0.1667, 0.6667, 0.3717], ["N", 0.3333, 1.0, 0.3717], ["N", 0.1667, 0.1667, 0.3717], ["N", 0.3333, 0.5, 0.3717], ["N", 0.5, 0.8333, 0.3717], ["N", 0.5, 0.3333, 0.3717], ["N", 0.6667, 0.6667, 0.3717], ["N", 0.8333, 1.0, 0.3717], ["N", 0.6667, 0.1667, 0.3717], ["N", 0.8333, 0.5, 0.3717], ["N", 0.0, 0.8333, 0.3717], ["N", 1.0, 0.3333, 0.3717], ["H", 0.3333, 1.0, 0.3495], ["H", 0.1667, 0.1667, 0.3495], ["H", 0.3333, 0.5, 0.3495], ["H", 0.5, 0.8333, 0.3495], ["H", 0.6667, 0.6667, 0.3495], ["H", 0.6667, 0.1667, 0.3495], ["H", 0.8333, 0.5, 0.3495], ["H", 0.0, 0.8333, 0.3495], ["H", 1.0, 0.3333, 0.3495], ["Ga", 0.0032, 0.5031, 0.0011], ["Ga", 0.1636, 0.8391, 0.0007], ["Ga", 0.9946, 0.0011, 0.0003], ["Ga", 0.1733, 0.3373, 0.9984], ["Ga", 0.3353, 0.6701, 0.0027], ["Ga", 0.3303, 0.1691, 0.0013], ["Ga", 0.5085, 0.5073, 0.9975], ["Ga", 0.6635, 0.8407, 0.0008], ["Ga", 0.4901, 0.0044, 0.0007], ["Ga", 0.6714, 0.3376, 0.9991], ["Ga", 0.8376, 0.6696, 0.001], ["Ga", 0.8342, 0.1732, 0.0003], ["N", 0.1675, 0.6719, 0.0139], ["N", 0.3281, 0.0034, 0.0159], ["N", 0.1613, 0.1683, 0.0137], ["N", 0.3405, 0.5043, 0.0139], ["N", 0.498, 0.8391, 0.0148], ["N", 0.5032, 0.338, 0.0129], ["N", 0.6702, 0.6754, 0.0131], ["N", 0.8307, 0.0056, 0.0141], ["N", 0.664, 0.1666, 0.0134], ["N", 0.8374, 0.5037, 0.0148], ["N", 0.9975, 0.8382, 0.0152], ["N", 0.0039, 0.3355, 0.014], ["Ga", 0.1663, 0.6675, 0.0568], ["Ga", 0.3326, 0.0003, 0.0574], ["Ga", 0.1655, 0.1669, 0.0564], ["Ga", 0.3346, 0.4997, 0.0564], ["Ga", 0.5, 0.8345, 0.0571], ["Ga", 0.5009, 0.3344, 0.0559], ["Ga", 0.6667, 0.6674, 0.0561], ["Ga", 0.8332, 0.0009, 0.0567], ["Ga", 0.6662, 0.1666, 0.0563], ["Ga", 0.8338, 0.5003, 0.0569], ["Ga", 0.9997, 0.8341, 0.057], ["Ga", 0.001, 0.3332, 0.0565], ["N", 0.0, 0.5, 0.0707], ["N", 0.1667, 0.8333, 0.0707], ["N", 0.0, 0.0, 0.0707], ["N", 0.1667, 0.3333, 0.0707], ["N", 0.3333, 0.6667, 0.0707], ["N", 0.3333, 0.1667, 0.0707], ["N", 0.5, 0.5, 0.0707], ["N", 0.6667, 0.8333, 0.0707], ["N", 0.5, 0.0, 0.0707], ["N", 0.6667, 0.3333, 0.0707], ["N", 0.8333, 0.6667, 0.0707], ["N", 0.8333, 0.1667, 0.0707], ["Ga", 0.0, 0.5, 0.1134], ["Ga", 0.1667, 0.8333, 0.1134], ["Ga", 0.0, 0.0, 0.1134], ["Ga", 0.1667, 0.3333, 0.1134], ["Ga", 0.3333, 0.6667, 0.1134], ["Ga", 0.3333, 0.1667, 0.1134], ["Ga", 0.5, 0.5, 0.1134], ["Ga", 0.6667, 0.8333, 0.1134], ["Ga", 0.5, 0.0, 0.1134], ["Ga", 0.6667, 0.3333, 0.1134], ["Ga", 0.8333, 0.6667, 0.1134], ["Ga", 0.8333, 0.1667, 0.1134], ["N", 0.1667, 0.6667, 0.1274], ["N", 0.3333, 1.0, 0.1274], ["N", 0.1667, 0.1667, 0.1274], ["N", 0.3333, 0.5, 0.1274], ["N", 0.5, 0.8333, 0.1274], ["N", 0.5, 0.3333, 0.1274], ["N", 0.6667, 0.6667, 0.1274], ["N", 0.8333, 1.0, 0.1274], ["N", 0.6667, 0.1667, 0.1274], ["N", 0.8333, 0.5, 0.1274], ["N", 0.0, 0.8333, 0.1274], ["N", 1.0, 0.3333, 0.1274], ["Ga", 0.1667, 0.6667, 0.1701], ["Ga", 0.3333, 1.0, 0.1701], ["Ga", 0.1667, 0.1667, 0.1701], ["Ga", 0.3333, 0.5, 0.1701], ["Ga", 0.5, 0.8333, 0.1701], ["Ga", 0.5, 0.3333, 0.1701], ["Ga", 0.6667, 0.6667, 0.1701], ["Ga", 0.8333, 1.0, 0.1701], ["Ga", 0.6667, 0.1667, 0.1701], ["Ga", 0.8333, 0.5, 0.1701], ["Ga", 0.0, 0.8333, 0.1701], ["Ga", 1.0, 0.3333, 0.1701], ["N", 0.0, 0.5, 0.1841], ["N", 0.1667, 0.8333, 0.1841], ["N", 0.0, 0.0, 0.1841], ["N", 0.1667, 0.3333, 0.1841], ["N", 0.3333, 0.6667, 0.1841], ["N", 0.3333, 0.1667, 0.1841], ["N", 0.5, 0.5, 0.1841], ["N", 0.6667, 0.8333, 0.1841], ["N", 0.5, 0.0, 0.1841], ["N", 0.6667, 0.3333, 0.1841], ["N", 0.8333, 0.6667, 0.1841], ["N", 0.8333, 0.1667, 0.1841], ["Ga", 0.0, 0.5, 0.2268], ["Ga", 0.1667, 0.8333, 0.2268], ["Ga", 0.0, 0.0, 0.2268], ["Ga", 0.1667, 0.3333, 0.2268], ["Ga", 0.3333, 0.6667, 0.2268], ["Ga", 0.3333, 0.1667, 0.2268], ["Ga", 0.5, 0.5, 0.2268], ["Ga", 0.6667, 0.8333, 0.2268], ["Ga", 0.5, 0.0, 0.2268], ["Ga", 0.6667, 0.3333, 0.2268], ["Ga", 0.8333, 0.6667, 0.2268], ["Ga", 0.8333, 0.1667, 0.2268], ["N", 0.1667, 0.6667, 0.2408], ["N", 0.3333, 1.0, 0.2408], ["N", 0.1667, 0.1667, 0.2408], ["N", 0.3333, 0.5, 0.2408], ["N", 0.5, 0.8333, 0.2408], ["N", 0.5, 0.3333, 0.2408], ["N", 0.6667, 0.6667, 0.2408], ["N", 0.8333, 1.0, 0.2408], ["N", 0.6667, 0.1667, 0.2408], ["N", 0.8333, 0.5, 0.2408], ["N", 0.0, 0.8333, 0.2408], ["N", 1.0, 0.3333, 0.2408], ["H", 0.3333, 1.0, 0.263], ["H", 0.1667, 0.1667, 0.263], ["H", 0.3333, 0.5, 0.263], ["H", 0.5, 0.8333, 0.263], ["H", 0.6667, 0.6667, 0.263], ["H", 0.6667, 0.1667, 0.263], ["H", 0.8333, 0.5, 0.263], ["H", 0.0, 0.8333, 0.263], ["H", 1.0, 0.3333, 0.263], ["O", 0.9336, 0.9669, 0.9603], ["Al", 0.3017, 0.7582, 0.7382], ["O", 0.6877, 0.1873, 0.8993], ["O", 0.5528, 0.2218, 0.6986], ["O", 0.1713, 0.6054, 0.7553], ["O", 0.3096, 0.1554, 0.9622], ["Al", 0.8111, 0.7655, 0.7423], ["Al", 0.4708, 0.8482, 0.9479], ["Al", 0.9496, 0.2264, 0.7906], ["O", 0.0304, 0.4775, 0.9611], ["Al", 0.1184, 0.4417, 0.7391], ["Al", 0.933, 0.4567, 0.8334], ["Sm", 0.7403, 0.4114, 0.7335], ["O", 0.6695, 0.3301, 0.6507], ["O", 0.6571, 0.4543, 0.9107], ["Al", 0.1257, 0.6357, 0.6817], ["Al", 0.2086, 0.7187, 0.8538], ["Al", 0.042, 0.4396, 0.8904], ["O", 0.2481, 0.8803, 0.7483], ["Al", 0.4042, 0.4321, 0.7254], ["Al", 0.7362, 0.9623, 0.8249], ["Al", 0.659, 0.1734, 0.6756], ["Al", 0.9887, 0.9543, 0.7904], ["O", 0.9975, 0.4894, 0.6537], ["O", 0.7348, 0.855, 0.7584], ["Sm", 0.1505, 0.133, 0.6826], ["Al", 0.713, 0.5867, 0.9371], ["O", 0.3659, 0.6325, 0.6522], ["O", 0.1363, 0.8606, 0.962], ["O", 0.2481, 0.0724, 0.8547], ["O", 0.0635, 0.5486, 0.8594], ["O", 0.9917, 0.8703, 0.7517], ["O", 0.7743, 0.0843, 0.792], ["O", 0.718, 0.8228, 0.8568], ["Sm", 0.0787, 0.7394, 0.7815], ["O", 0.0397, 0.8958, 0.6929], ["O", 0.7234, 0.3522, 0.9613], ["Al", 0.4805, 0.4062, 0.7869], ["O", 0.3021, 0.1117, 0.6497], ["Al", 0.9713, 0.841, 0.9418], ["O", 0.4528, 0.8428, 0.9105], ["O", 0.951, 0.1608, 0.6966], ["O", 0.2116, 0.7994, 0.8212], ["O", 0.6429, 0.1884, 0.7564], ["Al", 0.8103, 0.0112, 0.945], ["Al", 0.8909, 0.7356, 0.6855], ["O", 0.7127, 0.6036, 0.8349], ["Sm", 0.4717, 0.0357, 0.8783], ["Al", 0.3795, 0.6743, 0.8956], ["O", 0.7701, 0.7612, 0.7056], ["Sm", 0.7781, 0.0864, 0.7394], ["O", 0.9445, 0.3202, 0.8192], ["Al", 0.9759, 0.3242, 0.6784], ["O", 0.6764, 0.0312, 0.6951], ["O", 0.3111, 0.3322, 0.8869], ["Sm", 0.4218, 0.1356, 0.7402], ["O", 0.6429, 0.8859, 0.9607], ["O", 0.1031, 0.4656, 0.701], ["O", 0.2876, 0.7446, 0.7002], ["O", 0.24, 0.3766, 0.7446], ["O", 0.9125, 0.538, 0.8032], ["Al", 0.3565, 0.2599, 0.8595], ["Al", 0.1985, 0.5141, 0.9479], ["O", 0.474, 0.8016, 0.7465], ["O", 0.8978, 0.4324, 0.9103], ["O", 0.8981, 0.7688, 0.8026], ["O", 0.529, 0.6578, 0.8942], ["O", 0.6948, 0.4894, 0.6929], ["Al", 0.7227, 0.36, 0.8919], ["O", 0.7713, 0.396, 0.8523], ["O", 0.9654, 0.6223, 0.6973], ["O", 0.528, 0.2785, 0.8663], ["Al", 0.7029, 0.8042, 0.8953], ["Sm", 0.5134, 0.7887, 0.6884], ["O", 0.4277, 0.9684, 0.9619], ["Sm", 0.4087, 0.3261, 0.9269], ["O", 0.5809, 0.824, 0.8092], ["Al", 0.8557, 0.8002, 0.8396], ["O", 0.8528, 0.6449, 0.6513], ["Al", 0.2692, 0.986, 0.8226], ["O", 0.8212, 0.3272, 0.6932], ["Al", 0.831, 0.4823, 0.671], ["Al", 0.1969, 0.2124, 0.7621], ["O", 0.4993, 0.0219, 0.6542], ["Al", 0.8242, 0.0335, 0.6689], ["Al", 0.1342, 0.9284, 0.8803], ["O", 0.4862, 0.4542, 0.6501], ["O", 0.0341, 0.1344, 0.7788], ["Al", 0.5638, 0.7589, 0.7734], ["O", 0.556, 0.5212, 0.9582], ["O", 0.1925, 0.1107, 0.7331], ["O", 0.7755, 0.9867, 0.9069], ["O", 0.6345, 0.399, 0.8002], ["O", 0.8263, 0.1837, 0.651], ["O", 0.2079, 0.542, 0.9097], ["O", 0.9711, 0.265, 0.8837], ["Al", 0.6193, 0.418, 0.8408], ["O", 0.2384, 0.8474, 0.879], ["O", 0.3414, 0.6761, 0.9611], ["Al", 0.2745, 0.0049, 0.9417], ["O", 0.9815, 0.8197, 0.8631], ["O", 0.22, 0.376, 0.9592], ["O", 0.1554, 0.9765, 0.7961], ["O", 0.5161, 0.3939, 0.7458], ["O", 0.4427, 0.3959, 0.831], ["O", 0.7976, 0.7561, 0.9188], ["Al", 0.538, 0.3566, 0.6763], ["Al", 0.3521, 0.4746, 0.6688], ["O", 0.3724, 0.3263, 0.6938], ["O", 0.45, 0.0592, 0.8235], ["Sm", 0.6611, 0.193, 0.8085], ["O", 0.9608, 0.3095, 0.7557], ["O", 0.6844, 0.8747, 0.6527], ["O", 0.8483, 0.1807, 0.9577], ["O", 0.1754, 0.3429, 0.6553], ["O", 0.8989, 0.9699, 0.8217], ["O", 0.9661, 0.0261, 0.6504], ["O", 0.8616, 0.6717, 0.961], ["O", 0.4244, 0.5677, 0.7032], ["O", 0.1079, 0.9497, 0.9169], ["O", 0.7037, 0.0659, 0.8502], ["Sm", 0.5057, 0.6332, 0.8388], ["Al", 0.8618, 0.3486, 0.9452], ["O", 0.3382, 0.2395, 0.7825], ["Al", 0.8002, 0.1327, 0.8834], ["O", 0.787, 0.6077, 0.7589], ["Al", 0.7814, 0.5852, 0.7981], ["Al", 0.1378, 0.9296, 0.7253], ["O", 0.2967, 0.0059, 0.7017], ["O", 0.1983, 0.8035, 0.6529], ["Al", 0.324, 0.9759, 0.6663], ["O", 0.384, 0.1052, 0.9127], ["O", 0.5066, 0.581, 0.7849], ["O", 0.3457, 0.6832, 0.8584]]}, "definitions": "The barrier for holes is the channel's valence edge less the insulator's, and that for electrons is the insulator's conduction edge less the channel's. By our own rule, the glass's valence edge passes over one filled level for every 20 anions, which in oxides usually puts it 0.2 to 0.7 eV under the highest, and with nitrogen can put it further. Its conduction edge passes over up to as many empty levels that are spread over fewer than ten atoms.", "run_times": ["r²SCAN and HSE06 on the channel's crystal in our DFT code (4 atoms): 11 s on 16 vCPUs (Intel Xeon).", "melt, quench and vibrations of the glass with PET-MAD, 6 runs (115 atoms): 1,378 to 2,561 s each on 4 vCPUs (AMD EPYC).", "r²SCAN relaxation of the glass in our DFT code, 6 runs (115 atoms): 91 to 213 s each on 16 vCPUs (AMD EPYC, Intel Xeon).", "levels of the glass in our DFT code, once with HSE06 and twice with dielectric-dependent PBE0, 6 runs (115 atoms): 148 to 347 s each on 16 vCPUs (AMD EPYC, Intel Xeon).", "melt and quench of the insulator on the channel with PET-MAD, 10 runs (302 atoms): 1,147 to 1,619 s each on 16 vCPUs (AMD EPYC, Intel Xeon).", "r²SCAN relaxation of the stack in our DFT code, 10 runs (392 atoms): 365 to 788 s each on 16 vCPUs (AMD EPYC, Intel Xeon)."]}